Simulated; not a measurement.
{"formula": "Cs2SiTeS2", "space_group": "C2/m", "property": "electric field gradients and quadrupole couplings", "method": {"name": "r²SCAN+rVV10", "program": "dft", "known_error": "In our tests on 74 crystals, 83 quadrupole couplings of various elements lay typically 10% from the measured ones, and within 25% four times in five, though small ones can be far off."}, "notes": ["The gradients are for atoms at rest. Vzz is the tensor's principal value of largest size. A coupling is the size of eQVzz/h, for the isotope's tabulated quadrupole moment Q (Stone, IAEA, INDC(NDS)-0833, 2021). A site's number counts its element's sites in the structure's order.", "Spin–orbit coupling is left out, which can move the gradients at and beside Te. In our tests it moved some heavy elements' by next to nothing, and Bi's in Bi₂Se₃ by over half.", "The remaining notes are on the crystal's structure and ground state.", "The gap in r²SCAN+rVV10 is typically 20 to 30% too narrow, by our tests."], "caution": "Some of these results are doubtful; see the notes after them.", "structure": {"cell": {"a": 14.574, "b": 7.477, "c": 10.283, "beta": 126.56}, "sites": [["Cs", "4i", 0.0921, 0, 0.3397], ["Cs", "4i", 0.3228, 0, 0.2157], ["Si", "4i", 0.3936, 0, 0.8286], ["Te", "4i", 0.2033, 0, 0.7712], ["S", "4g", 0, 0.2844, 0], ["S", "4i", 0.39, 0, 0.6245]], "relaxed_in": "r²SCAN+rVV10", "starting_structure": "a calculated one from the Open Quantum Materials Database"}, "values": {"sites": {"Cs1": {"Vzz_1e21_V_per_m2": 6.85, "asymmetry": 0.51, "isotope": "133Cs", "quadrupole_coupling_size_MHz": 0.568, "highest_NQR_line_MHz": 0.118}, "Cs2": {"Vzz_1e21_V_per_m2": -5.84, "asymmetry": 0.99, "isotope": "133Cs", "quadrupole_coupling_size_MHz": 0.484, "highest_NQR_line_MHz": 0.093}, "Si": {"Vzz_1e21_V_per_m2": -3.08, "asymmetry": 0.72}, "Te": {"Vzz_1e21_V_per_m2": 49.8, "asymmetry": 0.13}, "S1": {"Vzz_1e21_V_per_m2": -12.4, "asymmetry": 0.61, "Vzz_axis": "at 89° to its shortest bond (to Si)", "isotope": "33S", "quadrupole_coupling_size_MHz": 20.8, "highest_NQR_line_MHz": 11.0}, "S2": {"Vzz_1e21_V_per_m2": 11.8, "asymmetry": 0.26, "Vzz_axis": "along c (towards a neighbouring Si)", "isotope": "33S", "quadrupole_coupling_size_MHz": 19.8, "highest_NQR_line_MHz": 10.0}}}, "ground_state": {"method": "r²SCAN+rVV10", "program": "dft", "energy_above_hull_meV_per_atom": 15, "magnetic_order": "none"}, "notes_on_the_results": {"notes": ["By Löwdin's projections, S1's p orbital along the axis of Vzz holds 1.78 electrons, and the two across it 1.42 each on average; S2's p orbital along the axis of Vzz holds 1.34 electrons, and the two across it 1.69 each on average. These counts move charge from anions to cations, so they compare only between sites with like neighbours, and to about 0.03 electron. In our tests such counts followed large changes of a gradient, but not always those of about 10%.", "Where the asymmetry is near 1, Vzz's sign and axis say little."]}, "run_times": {"this_property": ["r²SCAN+rVV10 single point with electric field gradients (12 atoms, 96 k-points): 13 s on 16 vCPUs (Intel Xeon).", "r²SCAN+rVV10 single point (12 atoms, 96 k-points): 20 s on 16 vCPUs (Intel Xeon).", "Together these used 8.8 vCPU-minutes."]}}